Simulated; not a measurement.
{"formula": "VPd3Au12", "space_group": "P4/mmm", "property": "relaxed structure and formation energy", "method": {"name": "r²SCAN", "program": "our DFT code", "known_error": "On magnetic metals in our tests, it missed measured formation enthalpies by 0.08 eV per atom and volumes by 2% on average. Its competing phases and elements may have used any of our builds. Put on one zero, their energies agreed within 0.13 meV per atom in nine of ten, but about one magnetic run in fifty ended in another state."}, "notes": ["A learned potential took the relaxation's first steps, and DFT finished it. No distortion of lower symmetry was looked for, except any that an order of spins or orbitals brings, so the crystal may be unstable against one.", "The values with spin–orbit coupling rest on a further run, with no atom moved and the spins started along c. All the others leave it out. In our tests on six compounds, our DFT code and VASP differed by 0.01 eV per atom on average in the coupling's effect on the formation energy.", "The hull is built from a list of measured and predicted phases of these elements, in the same method. Most of those were relaxed by a learned potential and then loosely by DFT, which in a few left the potential's cell as it was.", "In our tests the cohesive energies of 22 transition metals missed by 0.4 eV per atom on average, and a compound carries its elements' errors in proportion.", "The states at the Fermi level are averaged over about 0.1 eV.", "A label such as Pd1 counts that element's sites, in the structure's order.", "The formation energy is relative to bcc V, fcc Pd (ferromagnetic in r²SCAN, unlike the real metal; the moments lower that metal by about 10 meV per Pd atom) and fcc Au.", "Our list of phases has no other structure of this formula, so none was compared.", "r²SCAN can give a metal moments that are too large, or that the real one lacks, and can choose the wrong order."], "structure": {"cell": {"a": 4.085, "c": 16.179}, "sites": [["V", "1a", 0, 0, 0], ["Pd", "1b", 0, 0, 0.5], ["Pd", "2g", 0, 0, 0.2506], ["Au", "1c", 0.5, 0.5, 0], ["Au", "1d", 0.5, 0.5, 0.5], ["Au", "2h", 0.5, 0.5, 0.2508], ["Au", "4i", 0, 0.5, 0.1245], ["Au", "4i", 0, 0.5, 0.3754]], "relaxed_in": "r²SCAN", "before_relaxation": {"source": "a calculated one from the Alexandria database", "space_group": "P4/mmm", "cell": {"a": 4.112, "c": 16.384}, "sites": [["V", "1a", 0, 0, 0], ["Pd", "1b", 0, 0, 0.5], ["Pd", "2g", 0, 0, 0.2499], ["Au", "1c", 0.5, 0.5, 0], ["Au", "1d", 0.5, 0.5, 0.5], ["Au", "2h", 0.5, 0.5, 0.2504], ["Au", "4i", 0, 0.5, 0.1239], ["Au", "4i", 0, 0.5, 0.3751]]}}, "values": {"formation_energy_eV_per_atom": -0.075, "energy_above_hull_meV_per_atom": 28, "cohesive_energy_eV_per_atom": 3.7, "band_gap_eV": 0.0, "states_at_fermi_level_per_eV_per_atom": 0.48, "unenhanced_sommerfeld_coefficient_mJ_per_K2_per_mol_of_atoms": 1.13, "density_g_per_cm3": 16.82, "volume_Å3_per_atom": 16.87, "magnetic_order": "antiferromagnetic", "kind_of_order_is_decided_in_this_method": true, "net_moment_μB_per_formula_unit": 0.0, "formation_energy_with_spin_orbit_eV_per_atom": -0.087, "band_gap_with_spin_orbit_eV": 0.0, "states_at_fermi_level_with_spin_orbit_per_eV_per_atom": 0.47, "dimensions_of_bonding": 3, "is_polar": false, "nearest_neighbours_Å": {"Au–Au": 2.87, "Pd–Au": 2.87, "V–Au": 2.87}, "neighbours": {"V": "12 Au (8 at 2.87 and 4 at 2.89 Å) [cuboctahedron]", "Pd1 and Pd2": "12 Au at 2.87 to 2.89 Å [cuboctahedron]", "Au1": "8 Au at 2.87 Å and 4 V at 2.89 Å [cuboctahedron]", "Au2, Au3 and Au5": "8 Au at 2.87 to 2.89 Å and 4 Pd at 2.87 to 2.89 Å [cuboctahedron]", "Au4": "2 V at 2.87 Å, 8 Au (2 at 2.87 and 6 at 2.89 Å) and 2 Pd at 2.89 Å [cuboctahedron]"}, "lowest_mixture_of_other_formulas": [{"formula": "PdAu3", "space_group": "P4/mmm", "share_of_atoms": 0.75, "formation_energy_eV_per_atom": -0.094, "structure_is_by_analogy": true}, {"formula": "VAu3", "space_group": "P4/mmm", "share_of_atoms": 0.25, "formation_energy_eV_per_atom": -0.134, "structure_is_from": "Alexandria"}], "energy_above_that_mixture_meV_per_atom": 28}, "run_times": {"relaxation_and_ground_state": ["The learned potential PET-OMat, first guess at the structure, which DFT may not use (16 atoms): 12 s on 4 vCPUs (AMD EPYC).", "Our DFT code, r²SCAN single point, 3 runs (16 atoms): from 29 s (32 k-points, spin-polarised) to 53 s (144 k-points, spin-polarised, light settings) on 4 vCPUs (Intel Xeon), summing to 1.9 min.", "Our DFT code, r²SCAN single point, 7 runs (spin-polarised): from 36 s (32 atoms, 72 k-points, light settings) to 2.7 min (32 atoms, 294 k-points) on 16 vCPUs (Intel Xeon), summing to 8.2 min.", "Our DFT code, r²SCAN relaxation (16 atoms, 243 k-points, spin-polarised, 5 steps): 23 s on 16 vCPUs (AMD EPYC).", "Our DFT code, r²SCAN single point with band energies (32 atoms, 294 k-points, bands at 63 k-points, spin-polarised): 2.4 min on 16 vCPUs (Intel Xeon).", "Our DFT code, r²SCAN single point with density of states (32 atoms, 36 k-points, 288-point k-mesh for the density of states, spin-polarised): 98 s on 16 vCPUs (Intel Xeon).", "Our DFT code, r²SCAN+SOC single point with density of states (32 atoms, 36 k-points, 288-point k-mesh for the density of states): 4.3 min on 16 vCPUs (Intel Xeon).", "Together these used 4.6 vCPU-hours."]}}